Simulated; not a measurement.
{"formula": "SnF2", "space_group": "C2/m", "property": "effective masses", "method": {"name": "r²SCAN+rVV10 without spin–orbit coupling or phonons, as the bare bands' conductivity masses, averaged over each edge's carriers at 300 K", "program": "The DFT code and BoltzTraP2 26.3.1", "known_error": "In our tests against HSE06 with spin–orbit coupling, r²SCAN's mean masses were 8% off for the electrons of 12 semiconductors and 13% off for the holes of nine, which were mostly too light."}, "notes": ["A carrier's mass is the harmonic mean over directions.", "The distance to the next band is the least at one k-point, among the states within 0.1 eV of the edge.", "Spin–orbit coupling on its heavy atoms can change the masses markedly.", "Coordinates of k are in the reciprocal axes of the conventional cell.", "The remaining notes are on the crystal's structure and ground state.", "The gap of a halide in r²SCAN+rVV10 is typically 25 to 35% too narrow, by our tests."], "structure": {"cell": {"a": 8.864, "b": 4.357, "c": 6.624, "beta": 125.96}, "sites": [["Sn", "4i", 0.2456, 0, 0.2676], ["F", "4i", 0.0256, 0, 0.8314], ["F", "4i", 0.2931, 0, 0.6497]], "relaxed_in": "r²SCAN+rVV10", "starting_structure": "a calculated one from the Alexandria database"}, "values": {"electron_mass_mₑ": 0.72, "electron_masses_by_direction_mₑ": {"at 19° from [101]": 0.5, "along [10−1]": 0.79, "along b": 1.1}, "electron_mass_within_layers_mₑ": 0.71, "electron_density_of_states_mass_mₑ": 1.5, "effective_density_of_conduction_states_at_300_K_per_cm3": 4.7e+19, "conduction_bottom_at": "near k = (0.74, 0, −0.66)", "distance_to_the_next_conduction_band_eV": 0.35, "hole_mass_mₑ": 1.5, "hole_masses_by_direction_mₑ": {"at 11° from [101]": 0.71, "along b": 3.0, "at 9° from [10−1]": 4.8}, "hole_mass_within_layers_mₑ": 1.3, "hole_density_of_states_mass_mₑ": 3.6, "effective_density_of_valence_states_at_300_K_per_cm3": 1.7e+20, "valence_top_at": "near k = (0, 0.35, 0)", "distance_to_the_next_valence_band_eV": 1.21}, "ground_state": {"method": "r²SCAN+rVV10", "program": "dft", "energy_above_hull_meV_per_atom": 46, "magnetic_order": "none"}, "notes_on_the_results": {"notes": ["The remaining notes are on the crystal's structure and ground state.", "The crystal lies 46 meV per atom above another structure of this formula, one from our own calculations in space group Pbcn.", "Another structure of this formula, a measured one (COD 1523455) in space group C2/c, lies 40 meV per atom below the crystal."]}, "run_times": {"this_property": ["r²SCAN+rVV10 single point with band energies, 2 runs (6 atoms, 96 k-points): 5 s (bands at 2 k-points) and 10 s (bands at 157 k-points) on 4 vCPUs (AMD EPYC).", "r²SCAN+rVV10 single point with band energies, 4 runs (6 atoms, 96 k-points): from 4 s (bands at 252 k-points) to 7 s (bands at 320 k-points) on 16 vCPUs, summing to 21 s.", "BoltzTraP2, band interpolation and Boltzmann transport (6 atoms, 3 bands, 659 irreducible k-points): 13 s on 4 vCPUs (AMD EPYC).", "Together these used 7.5 vCPU-minutes."]}}